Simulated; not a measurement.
{"formula": "ZrCo2", "space_group": "Fd-3m", "property": "phonon-limited electrical resistivity", "method": {"name": "An attempt at harmonic phonons and their coupling to the electrons by linear response in r²SCAN, without spin–orbit coupling, and then at the Boltzmann equation, whose result our own script scales to the converged plasma energy", "program": "dft", "known_error": "In our tests it gave 0.35 to 1.6 times the measured resistivities of 37 compounds, and typically 0.85 times."}, "notes": ["By Drude's formula, the resistivity is scaled from the plasma energy on the Fermi surface's mesh to the converged one. The mean free path isn't scaled, and its change with the mesh isn't given. With an eighth of the points on the mesh for the Fermi surface, the resistivity comes out within 1%, and the wire's differs by under 1%. The full mesh's density of states is within 3% of the converged one. The phonons' own mesh wasn't refined. At q = (0.5, 0.5, 0.5) in the reciprocal axes of the cell that is given, where a distortion would double the primitive cell, the phonons are merely interpolated, so an instability there could be missed.", "Spin fluctuations are left out, and if they are strong here they would add to the resistivity.", "The remaining notes are on the crystal's structure and ground state.", "r²SCAN puts the magnetic metals Cr, Fe and Co too low in energy beside many of their compounds, so one that has been made can seem unstable, most of all where that element is among its competing phases.", "r²SCAN can give a metal moments that are too large, or that the real one lacks, and can choose the wrong order."], "caution": "Some of these results are doubtful; see the notes after them.", "values": {"resistivity_300K_microohm_cm": null}, "structure": {"origin_choice": 2, "cell": {"a": 6.946}, "sites": [["Zr", "8a", 0.125, 0.125, 0.125], ["Co", "16d", 0.5, 0.5, 0.5]], "relaxed_in": "r²SCAN", "starting_structure": "a measured one from the Crystallography Open Database"}, "ground_state": {"method": "r²SCAN", "program": "dft", "energy_above_hull_meV_per_atom": 34, "magnetic_order": "ferromagnetic"}, "notes_on_the_results": {"notes": ["No value is given. The ground state has moments, which a run in PBEsol didn't keep, and this calculation is of the crystal without them.", "The run's numbers follow all the same. They may be far off.", "The DFT code relaxed the crystal again in r²SCAN, where its volume is 4.5% smaller. Linear response gave its harmonic phonons and their coupling to the electrons, on a mesh that stands for a supercell 12 Å wide. The electrons' smearing of 0.4 eV, with which the phonons were calculated, can hide a weak charge-density wave. For the sums over the Fermi surface, the phonons and their coupling were interpolated onto a much denser mesh.", "By the Boltzmann equation, phonons give a perfect crystal 44.4 μΩ cm at 300 K.", "Carriers, in r²SCAN: a plasma energy of 3.89 eV, 1.28 states per eV per atom at the Fermi level, and a root mean square speed of 0.25 × 10⁶ m/s. The density of states is averaged over much less than 0.1 eV, and a mean over that range differs from it.", "Scattering: λ = 0.55, and λ_tr = 0.60 with each collision counted by how much it turns the current. Half of λ_tr comes from phonons under 18.0 meV. The lifetime, by Drude's formula, is 7.28 fs.", "In μΩ cm, the resistivity is 1207 λ_tr over the square of the plasma energy in eV, times 0.95 for how fully 300 K excites the phonons, and times 0.98 for the rest: the current favours the states that scatter least, and the bands change within kT of the Fermi level. With only the temperature and the phonons' excitation changed, as in Ziman's formula, it rises by 0.366% per K at 300 K, and falls to 6.62 μΩ cm at 77 K, where that formula errs high. Half of the resistivity at 77 K comes from phonons under 14.8 meV.", "The mean free path, weighted by the current, is 2.11 nm. That is so short that a real crystal's resistivity would begin to saturate, below this value. A square wire 8 nm wide along an edge of the cubic cell would have 55.2 μΩ cm, if its walls scatter every electron diffusely. Wires in other directions may differ: in our two tests on cubic metals, they gave up to 7% more in NiAl, and about twice as much in ReO₃."]}, "run_times": {"this_property": ["r²SCAN single point, 2 runs (6 atoms): 5 s (5×5×5 k-mesh) and 8 s (10×10×10 k-mesh) on 4 vCPUs (Intel Xeon).", "r²SCAN relaxation (6 atoms, 432 k-points, 5 steps): 8 s on 4 vCPUs (Intel Xeon).", "r²SCAN DFPT electron–phonon coupling with its ground state, Boltzmann resistivity and Eliashberg equations (6 atoms, 432 k-points, 16-point q-mesh, 8,192-point fine k- and q-mesh): 13 min on 16 vCPUs (Intel Xeon).", "Together these used 3.6 vCPU-hours."]}}